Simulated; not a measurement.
{"formula": "K4SnO3", "space_group": "Pbca", "property": "electric field gradients and quadrupole couplings", "method": {"name": "r²SCAN", "program": "dft", "known_error": "In our tests on 74 crystals, 83 quadrupole couplings of various elements lay typically 10% from the measured ones, and within 25% four times in five, though small ones can be far off."}, "notes": ["The gradients are for atoms at rest. Vzz is the tensor's principal value of largest size. A coupling is the size of eQVzz/h, for the isotope's tabulated quadrupole moment Q (Stone, IAEA, INDC(NDS)-0833, 2021). A site's number counts its element's sites in the structure's order.", "Spin–orbit coupling is left out, which can move the gradients at and beside Sn. In our tests it moved some heavy elements' by next to nothing, and Bi's in Bi₂Se₃ by over half.", "The remaining notes are on the crystal's structure and ground state.", "The gap in r²SCAN is typically 20 to 30% too narrow, by our tests."], "caution": "Some of these results are doubtful; see the notes after them.", "structure": {"cell": {"a": 6.475, "b": 11.212, "c": 18.892}, "sites": [["K", "8c", 0.0455, 0.1121, 0.2032], ["K", "8c", 0.1243, 0.6759, 0.6552], ["K", "8c", 0.2261, 0.1892, 0.4438], ["K", "8c", 0.2416, 0.0563, 0.0362], ["Sn", "8c", 0.1088, 0.5685, 0.8507], ["O", "8c", 0.041, 0.5928, 0.1559], ["O", "8c", 0.0439, 0.149, 0.5668], ["O", "8c", 0.1254, 0.0191, 0.9017]], "relaxed_in": "r²SCAN", "starting_structure": "a calculated one from the Materials Project"}, "values": {"sites": {"K1": {"Vzz_1e21_V_per_m2": -3.03, "asymmetry": 0.73, "Vzz_axis": "at 37° to its shortest bond (to O)", "isotope": "39K", "quadrupole_coupling_size_MHz": 4.41, "highest_NQR_line_MHz": 2.4}, "K2": {"Vzz_1e21_V_per_m2": 2.64, "asymmetry": 0.27, "Vzz_axis": "at 69° to its shortest bond (to O)", "isotope": "39K", "quadrupole_coupling_size_MHz": 3.85, "highest_NQR_line_MHz": 1.95}, "K3": {"Vzz_1e21_V_per_m2": 3.42, "asymmetry": 0.42, "Vzz_axis": "at 55° to its shortest bond (to O)", "isotope": "39K", "quadrupole_coupling_size_MHz": 4.99, "highest_NQR_line_MHz": 2.57}, "K4": {"Vzz_1e21_V_per_m2": -3.73, "asymmetry": 0.85, "Vzz_axis": "at 12° to its shortest bond (to O)", "isotope": "39K", "quadrupole_coupling_size_MHz": 5.43, "highest_NQR_line_MHz": 3.03}, "Sn": {"Vzz_1e21_V_per_m2": -16.6, "asymmetry": 0.04}, "O1": {"Vzz_1e21_V_per_m2": 5.81, "asymmetry": 0.34, "isotope": "17O", "quadrupole_coupling_size_MHz": 3.6, "highest_NQR_line_MHz": 1.06}, "O2": {"Vzz_1e21_V_per_m2": 6.07, "asymmetry": 0.16, "isotope": "17O", "quadrupole_coupling_size_MHz": 3.76, "highest_NQR_line_MHz": 1.12}, "O3": {"Vzz_1e21_V_per_m2": 6.26, "asymmetry": 0.38, "isotope": "17O", "quadrupole_coupling_size_MHz": 3.87, "highest_NQR_line_MHz": 1.13}}}, "ground_state": {"method": "r²SCAN", "program": "dft", "energy_above_hull_meV_per_atom": 0, "magnetic_order": "none"}, "notes_on_the_results": {"notes": ["Where the asymmetry is near 1, Vzz's sign and axis say little."]}, "run_times": {"this_property": ["r²SCAN single point with electric field gradients (64 atoms, 30 k-points): 60 s on 16 vCPUs (Intel Xeon)."]}}